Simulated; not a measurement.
{"step": "Ti(HN(CH3)2)(N(CH3)2)2CpN* → Ti(N(CH3)2)2CpN* + HN(CH3)2*", "abbreviations": {"Cp": "cyclopentadienyl, C5H5"}, "face": "TiN(100)", "about": "Part of a network of reactions for the thermal atomic layer deposition of TiN on itself. The slab was cut from the crystal at rev-vdW-DF2's lattice (a = 4.230 Å), and is 6.4 Å thick, with its lowest 50% of atoms held and N and Ti outermost. In rev-vdW-DF2 it had the lowest surface energy of 6 endings with the film's own formula, of 6 low-index faces that aren't polar, each in its smallest cell. In rev-vdW-DF2's tests of this slab with Cl, CO and an adatom, a finer k-mesh than the energies' moved an energy of adsorption by up to 0.03 eV (1.4%), a wider cell (where the site was the same) by 0.010 eV (0.5%), and more held layers by 0.12 eV (6.2%), where the percentages are of those energies' mean size. Its low work function can bring the program's warning of density in the vacuum, but 7.5 Å more vacuum moved the energies of NH₃, NH₂ and Br by under 0.001 eV (0.1% of their binding). Vibrations are taken on a rigid slab, so by the reduced mass the stretch of a bond to one of its N, other than H's, can be a quarter or more too low.", "method": "Plane-wave PAW DFT in our DFT code. rev-vdW-DF2 made the structures and vibrations, from starts that learned potentials proposed, and r²SCAN+rVV10, optB88-vdW and RPBE are single points on those structures. optB88-vdW is close kin to rev-vdW-DF2, so their agreement shows little, and RPBE has no dispersion, so it binds large fragments too weakly. A star marks what is adsorbed. Each fragment is alone in its cell on a clean face, where a film that grows is crowded and rough. Energies are electronic, with no zero-point energy unless they say so. The slab is Ti60N60, with its lowest 60 atoms held, in a cell of 1.34 nm² by 27.5 Å, with a dipole correction. Its k-mesh is 2×2 shifted for structures and 2×2 shifted for energies, which are extrapolated from a Gaussian smearing of 0.2 eV. Each energy had a search for lower electronic states. rev-vdW-DF2's also tested for a magnet, and the other methods have spin only where it found one. Wavenumbers are with the slab held still, so by the reduced mass the stretch of a bond to one of its atoms is too low, by up to about half where that atom is much the lighter. Reactants and products are each at their lowest found, and apart, from runs that aren't among those timed here. Atoms count as bonded within 1.22 times the sum of their covalent radii plus 0.1 Å, and hollows of different stacking aren't told apart.", "search": "The learned potential PET-MAD began 18 scans and 40 guesses with the bonds half made, and refined the lowest, which it also tried at 24 other places. Another learned potential climbed from 32 copies of the lowest tops. DFT tried 2 of the lowest paths, and a lower one may exist. Moves between sites and conformers are taken to be faster than the step. One calculator jumped between all these structures, which is the likely cause of any warning on its trajectory's energy.", "known_errors": ["Against 15 barriers of small molecules on Ru, Rh, Ir and NiAl, derived from measurements (three are those of functionals that match molecular beams, one of them RPBE), the mean absolute error was 0.41 eV (46% of the mean size) in rev-vdW-DF2, 0.50 (55%) in r²SCAN+rVV10, 0.35 (39%) in optB88-vdW and 0.16 (18%) in RPBE. On average rev-vdW-DF2 put the 7 from the gas 0.56 eV (77%) too low, the 5 splittings on the surface 0.29 eV (31%) too low and the 3 recombinations 0.28 eV (22%) too high. In rev-vdW-DF2, 29 differences between them of over 0.2 eV (0.87 on average) were 58% off, and 86% had the right sign. So rev-vdW-DF2 missed our pass mark (0.2 eV and 25%, with differences under 50% off and 85% right in sign). RPBE met it. Trends between faces are barely tested. No measured case had a halogen, a precursor or a large ligand, or was on Mo or a silicide.", "In all 26 whole reactions that were checked against tabulated enthalpies (of metal halides, carbonyls and RuO₄), all four methods put the way from the gaseous precursor to the film too far uphill, by a mean 1.6 to 1.9 eV a molecule (47% to 57% of the mean size). Their spread doesn't show this error, and how it's shared among the steps is unknown.", "A random 162 steps were searched again on PET-MAD alone, about three times as hard and from another seed. In rev-vdW-DF2 its top was over 0.1 eV lower (about 14% of a typical barrier) in 24, and that much higher in 11. Only 10 of the lower ones were converged saddles that lead to the products, and those were at most 0.5 eV lower.", "As a test of the program alone, VASP made r²SCAN+rVV10 single points on the same structures for 1099 steps of smaller fragments without spin. Its barriers differed from our DFT code's by a mean 0.004 eV (0.6% of their mean size), and by at most 0.03."], "outcome": "On the lowest proposed path DFT couldn't converge this step's saddle, so the barrier is only an estimate, which may be too high or too low. The top is no stationary point: DFT relaxed it with its reacting coordinates held where PET-MAD's path was highest, and with springs on any other bond within the adsorbate that was about to part. ", "reaction_energy_eV": {"rev-vdW-DF2": -1.25, "r²SCAN+rVV10": -1.37, "optB88-vdW": -1.2, "RPBE": -0.36, "range": "1.01 eV, 97% of their mean size (0.17 eV without RPBE)", "signs": "agree"}, "in_rev-vdW-DF2": {"apart": {"Ti(HN(CH3)2)(N(CH3)2)2CpN*": "Ti to 1 Ti; N to 1 Ti (×2)", "Ti(N(CH3)2)2CpN*": "Ti to 1 N and 4 Ti; N to 1 Ti (×3)", "HN(CH3)2*": "N to 1 Ti"}, "at_the_top": {"bonds_to_the_slab_Å": {"Ti1–Ti(s)": [3.38], "N16–Ti(s)": [2.28], "N40–Ti(s)": [1.82]}, "own_bonds_Å": {"C2–N6": 1.46, "N6–C8": 1.46, "Ti1–N16": 2.32, "C12–N16": 1.47, "N16–C17": 1.47, "Ti1–N25": 1.96, "C21–N25": 1.46, "N25–C26": 1.45, "Ti1–C30": 2.64, "Ti1–C32": 2.49, "C30–C32": 1.41, "Ti1–C34": 2.43, "C32–C34": 1.42, "Ti1–C36": 2.56, "C34–C36": 1.42, "Ti1–C38": 2.67, "C30–C38": 1.41, "C36–C38": 1.41, "Ti1–N40": 1.79}, "bader_charge_e": -1.03, "bader_charges_e": {"Ti1": 1.88, "C2": 0.33, "N6": -0.96, "C8": 0.34, "C12": 0.31, "N16": -1.09, "C17": 0.3, "C21": 0.34, "N25": -1.08, "C26": 0.35, "C30": -0.11, "C32": -0.15, "C34": -0.17, "C36": -0.12, "C38": -0.11, "N40": -1.23}, "work_function_eV": {"clean": 3.18, "with_it": 3.06}, "d_band_centre_of_the_bonded_atoms_when_clean_eV": 0.79, "largest_move_of_a_slab_atom_Å": 0.53, "wavenumbers_cm-1": "67i 36 47 50 61 83 86 92 99 106 130 146 154 159 177 191 201 209 215 223 233 238 248 259 264 297 297 313 339 347 365 371 404 434 449 492 499 541 587 597 693 738 760 790 826 835 846 853 889 892 925 951 1001 1003 1012 1029 1033 1039 1055 1059 1062 1080 1088 1097 1108 1127 1133 1140 1152 1184 1220 1228 1254 1337 1363 1375 1379 1381 1382 1403 1407 1414 1417 1419 1423 1426 1430 1434 1439 1444 1447 1449 1458 1462 1462 1471 2702 2785 2831 2845 2849 2860 2869 2875 2879 2929 2959 2983 2997 3019 3022 3034 3035 3044 3065 3111 3125 3139 3156 3418", "structure_Å": "Ti1 0.00 0.00 3.43; C2 -0.09 -3.56 3.61; H3 -1.05 -3.35 3.11; H4 0.69 -3.49 2.84; H5 -0.11 -4.60 4.01; N6 0.17 -2.56 4.63; H7 -0.62 -2.50 5.27; C8 1.37 -2.87 5.41; H9 1.48 -2.14 6.22; H10 2.25 -2.81 4.76; H11 1.33 -3.89 5.85; C12 -0.07 3.19 2.80; H13 -1.14 3.23 2.60; H14 0.09 3.31 3.89; H15 0.41 4.08 2.32; N16 0.54 1.95 2.29; C17 1.98 2.09 2.57; H18 2.16 2.36 3.63; H19 2.52 1.17 2.35; H20 2.42 2.95 2.00; C21 2.63 0.05 4.87; H22 2.85 -0.61 4.02; H23 3.30 0.93 4.81; H24 2.92 -0.48 5.80; N25 1.23 0.43 4.89; C26 0.98 1.27 6.05; H27 1.21 0.73 7.00; H28 1.63 2.17 6.05; H29 -0.06 1.61 6.09; C30 -2.28 -0.99 4.31; H31 -2.42 -2.02 4.64; C32 -2.39 -0.54 2.98; H33 -2.67 -1.16 2.13; C34 -2.22 0.86 2.98; H35 -2.25 1.55 2.14; C36 -2.02 1.28 4.33; H37 -1.87 2.30 4.66; C38 -2.04 0.13 5.14; H39 -1.90 0.11 6.22; N40 0.88 -0.96 2.19; Ti(s) 0.95 -1.11 0.38; Ti(s) 0.24 1.77 0.04"}}, "notes": ["Whatever has over nine atoms other than H is in a wider cell than the rest. Each energy is taken against its own cell's clean slab."], "run_times": ["a search for a fragment's poses with the learned potential PET-MAD (160 atoms): 3,634 s on 16 vCPUs (Intel Xeon).", "a search for a step's saddles with the learned potential PET-MAD (160 atoms): 3,030 s on 16 vCPUs (AMD EPYC).", "rev-vdW-DF2 search for a saddle and its ends in our DFT code, with the learned potential PET-MAD choosing the steps (160 atoms): 19,119 s on 16 vCPUs (Intel Xeon).", "rev-vdW-DF2 relaxation of a slab in our DFT code (120 atoms): 53 s on 16 vCPUs (AMD EPYC).", "rev-vdW-DF2 single point on a slab in our DFT code, with a search for lower electronic states, 3 runs (120 to 160 atoms): 42 to 694 s each on 16 vCPUs (AMD EPYC).", "r²SCAN+rVV10 single point on a slab in our DFT code, with a search for lower electronic states, 2 runs (120 to 160 atoms): 211 to 413 s each on 16 vCPUs (AMD EPYC, Intel Xeon).", "optB88-vdW single point on a slab in our DFT code, with a search for lower electronic states, 2 runs (120 to 160 atoms): 58 to 131 s each on 16 vCPUs (AMD EPYC, Intel Xeon).", "RPBE single point on a slab in our DFT code, with a search for lower electronic states, 2 runs (120 to 160 atoms): 42 to 109 s each on 16 vCPUs (AMD EPYC, Intel Xeon).", "searches for saddles and their ends with a learned potential, and not DFT (160 atoms): 37 s on one shared H100.", "rev-vdW-DF2 force constants of an adsorbate by finite differences in our DFT code, 7 runs (160 atoms): 1,304 to 7,301 s each on 16 vCPUs (AMD EPYC, Intel Xeon)."]}